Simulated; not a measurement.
{"material": "amorphous Zn₀.₇Hf₀.₃O₁.₃ on 4H-SiC", "family": "amorphous insulators on GaN and silicon carbide", "design": {"channel": "4H-SiC", "host": "Zn", "guest": "Hf", "share": 0.3, "nitrogen": 0}, "what": "band alignment of amorphous Zn₀.₇Hf₀.₃O₁.₃ on 4H-SiC(0001)", "method": "The line-up is the mean of 10 stacks in r²SCAN, and the insulator's edges are the median of 6 vibrating cells in dielectric-dependent PBE0. All were quenched with the learned potential PET-MAD. The channel's edges are HSE06's, with spin–orbit coupling. The code is our DFT code, but for the channel's lattice and spin–orbit shift and the permittivity, which are VASP's. The interfaces are abrupt, with no interlayer. A stack has a gap if r²SCAN gives it over 0.3 eV at its one k-point. The others are averaged in, and the barriers are unsound if they are the majority. The optical permittivity is from r²SCAN in VASP.", "check_against_measurements": {"summary": "Barriers for holes were compared with 18 photoemission values from three groups, mostly of simple oxides on GaN. A change of insulator within one group's values was 0.63 eV off, against 1.03 eV for predicting no change, but among the metal oxides alone it was hardly better than predicting no change. Barriers for electrons failed the same check (1.6 eV off, no better than no change), and oxynitrides, the interface's own dipole and the other properties are unchecked.", "properties": {"barrier for holes": {"bar": "missed, with an error in a change of 0.63 eV, where 0.5 was allowed and predicting no change gives 1.03", "least_change_taken_as_resolved": "0.65 eV"}}, "failed": {"barrier for electrons": "an error in a change of 1.63 eV, against a bar of 0.50 and 1.60 for predicting no change"}}, "known_limit": "Against 12 measured cases on GaN and SiC, ten of this method's conduction edges were within about 0.8 eV, as often high as low. MgO's was about 3 eV too low, and that of an oxide of Al and Ti 1.5 eV too high. So a change in the barrier for electrons between insulators was no better than predicting none.", "caveats": ["By our own rule, a cell is partly crystallised if its cations' strongest Bragg peak is over half a perfect crystal's. Glassy ones have 0.15 to 0.4 of it, and some lie between.", "The hybrid's gaps of these glasses can miss those of real films by about 2 eV either way. Silica's is 9.9 eV against a measured 8.9 (Afanas'ev and Stesmans, 2000), and MgO's barriers on GaN are 2.3 eV for holes and 0.1 for electrons, against a measured 1.2 and 2.8 (Supardan and colleagues, 2019)."], "percent_of_stacks_with_a_gap": 100.0, "channel_gap_ev": 3.137, "values": {"electron_barrier_ev": -0.651, "hole_barrier_ev": 1.787, "insulator_gap_ev": 4.273, "density_g_cm3": 6.991, "optical_permittivity": 4.045}, "standard_errors_of_sampling": {"electron_barrier_ev": 0.062, "hole_barrier_ev": 0.064, "insulator_gap_ev": 0.032, "density_g_cm3": 0.041, "optical_permittivity": 0.021}, "partly_crystallised_but_counted_with_the_rest": {"stacks": "1 of 10", "cells_of_the_glass": "0 of 6"}, "definitions": "The barrier for holes is the channel's valence edge less the insulator's, and that for electrons is the insulator's conduction edge less the channel's. By our own rule, the glass's valence edge passes over one filled level for every 20 anions, which in oxides usually puts it 0.2 to 0.7 eV under the highest, and with nitrogen can put it further. Its conduction edge passes over up to as many empty levels that are spread over fewer than ten atoms.", "run_times": ["r²SCAN and HSE06 on the channel's crystal in our DFT code (8 atoms): 8 s on 16 vCPUs (Intel Xeon).", "melt, quench and vibrations of the glass with PET-MAD, 6 runs (122 atoms): 1,444 to 3,245 s each on 4 vCPUs (AMD EPYC, Intel Xeon).", "r²SCAN relaxation of the glass in our DFT code, 6 runs (122 atoms): 225 to 778 s each on 16 vCPUs (Intel Xeon).", "levels of the glass in our DFT code, once with HSE06 and twice with dielectric-dependent PBE0, 6 runs (122 atoms): 836 to 1,852 s each on 16 vCPUs (Intel Xeon).", "melt and quench of the insulator on the channel with PET-MAD, 10 runs (295 atoms): 1,008 to 1,310 s each on 16 vCPUs (AMD EPYC, Intel Xeon).", "r²SCAN relaxation of the stack in our DFT code, 10 runs (391 atoms): 294 to 875 s each on 16 vCPUs (Intel Xeon)."]}